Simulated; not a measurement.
{"formula": "Ti3AlO", "space_group": "Cmcm", "property": "surface energy and work function", "of": {"face": "(0 0 1)", "terminations": ["TiAl, with Ti at 1.88 Å beneath it as cut", "Ti, with O at 0.25 Å beneath it as cut"]}, "method": {"name": "r²SCAN on a slab", "program": "dft", "known_error": "In our r²SCAN tests, work functions were 0.2 eV too low on average and up to 0.7 (37 faces of 16 crystals), and five elements' mean surface energies within 21% of measurement; compounds' are untested."}, "notes": ["The surface stress is rough: in our test on one face of a metal, it went from 0.8 to 1.9 N/m with the mesh and the thickness.", "The cut breaks 24.8 Ti–Ti (2.98 to 3.00 Å), 18.6 Ti–Al (2.68 to 2.74 Å) and 6.2 Ti–O (2.15 Å) bonds per nm², for the two new faces together.", "The slab's two sides differ, so its energy and stress are their means, and any pair of numbers is in the order of the terminations.", "The slab is bare and stoichiometric. A learned potential (PET-OMat) chose its cut and starting positions, from which r²SCAN relaxed it, with its middle held. A reconstruction may have been missed, and no other thickness was tried."], "values": {"mean_surface_energy_J_per_m2": 1.93, "work_function_eV": [4.08, 3.55], "mean_tensile_surface_stress_averaged_over_directions_N_per_m": 2.9, "outer_atoms_move_out_from_slab_middle_A": [{"Ti": -0.14, "Al": 0.15}, {"Ti": -0.09}]}, "structure": {"cell": {"a": 3.018, "b": 10.685, "c": 8.498}, "sites": [["Ti", "4c", 0, 0.0327, 0.25], ["Ti", "8f", 0, 0.3693, 0.0288], ["Al", "4c", 0, 0.7474, 0.25], ["O", "4a", 0, 0, 0]], "relaxed_in": "r²SCAN", "starting_structure": "a calculated one from the Open Quantum Materials Database", "slab": {"atoms": 20, "thickness_A": 17.0, "surface_cell": {"a": 3.02, "b": 5.55, "gamma": 74.2}}}, "ground_state": {"method": "r²SCAN", "program": "dft", "energy_above_hull_meV_per_atom": 2, "magnetic_order": "none"}, "run_times": {"this_property": ["The learned potential PET-OMat, first guess at the structure, which DFT may not use (10 atoms): 13 s on 4 vCPUs (AMD EPYC).", "The learned potential PET-OMat, screening and relaxations of candidate slabs, 3 runs (at most 112 atoms): from 29 s (1 face) to 2.6 min (14 faces) on 16 vCPUs, summing to 4.2 min.", "r²SCAN relaxation in a fixed cell, 3 runs (cell with vacuum): from 61 s (50 atoms, 30 k-points, 5 steps) to 67 s (60 atoms, 30 k-points, 7 steps) on 16 vCPUs, summing to 3.2 min.", "r²SCAN relaxation in a fixed cell (20 atoms, 84 k-points, cell with vacuum, 5 steps): 3.5 min on 4 vCPUs (Intel Xeon Platinum 8375C).", "r²SCAN single point, 6 runs: from 78 s (10 atoms, 1,440 k-points) to 3.2 min (50 atoms, 56 k-points, cell with vacuum) on 4 vCPUs (Intel Xeon), summing to 14 min.", "r²SCAN single point, 2 runs (cell with vacuum): 58 s (30 atoms, 126 k-points) and 77 s (60 atoms, 63 k-points) on 16 vCPUs (Intel Xeon).", "Together these used 3.8 vCPU-hours.", "These runs were for 4 cuts of its faces together."]}}